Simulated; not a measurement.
{"title": "HF splitting its H–F bond, from starts over TiF and O, on fluorinated anatase TiO₂(001), with 4.7 terminal F per nm²", "sort": "a cation's further halogenation", "process": "chemical etching, by neutral molecules or atoms in a vacuum, with no ions, light or solvent", "equation": "*TiF + HF(g) → *TiF–F + H (on 1 O)", "notation": "A star marks an atom that is bound to the rest of the solid, a dot a dangling bond, and (g) one molecule or atom in the gas. A cation is written with every halogen that touches it, shared ones included, and without its other anions, so that isn't its valence.", "surface": "fluorinated anatase TiO₂(001), with 4.7 terminal F per nm².", "molecules": ["HF, hydrogen fluoride"], "series": [{"series": "A molecule parts over two of the surface's atoms (the proton's relay: none; the surface: fluorinated anatase TiO₂(001), with 4.7 terminal F per nm²; the site: 1; the cation's halogens: F; the atoms to which its halves are drawn: Ti and O)", "what_changes": "the etchant", "here": "HF"}, {"series": "A molecule parts over two of the surface's atoms (the etchant: HF; the surface: fluorinated anatase TiO₂(001), with 4.7 terminal F per nm²; the site: 1; the cation's halogens: F; the atoms to which its halves are drawn: Ti and O)", "what_changes": "the proton's relay", "here": "none"}, {"series": "A molecule parts over two of the surface's atoms (the etchant: HF; the proton's relay: none; the cation's halogens: F; the atoms to which its halves are drawn: a cation and O)", "what_changes": "the surface and its site", "here": "fluorinated anatase TiO₂(001), with 4.7 terminal F per nm²; site 1, Ti and O"}], "method": {"slab": "The slab was cut from the bulk crystal, with 4 trilayers, of which the lowest 2 are held. In every third row of its Ti–O–Ti bridges each O was exchanged for two F, at places that were sought with the learned potential PET-MAD and ranked in r²SCAN+rVV10. Its back has the same ending, which is held too. For this record DFT relaxed all but the 57 held atoms of the slab's 114 (Ti₃₆O₆₆F₁₂), in a periodic cell of 11.33 by 11.33 Å at 90° (1.28 nm²) that is 25 Å high.", "dft": "Plane-wave PAW DFT, with a cutoff of 570 eV (around which the plane waves fade out), a 2×2 mesh of k-points shifted from Γ by 0.5 and 0.5 of a step, Gaussian smearing of 0.01 eV and a dipole correction. Each gas is one molecule in a box, at the same cutoff. Structures were converged on r²SCAN+rVV10's own forces, to 0.03 eV/Å unless a doubt says otherwise, by our optimiser, in which a learned potential only chooses the next point. Each energy is then a single point with a search for lower electronic states, magnetic ones included. The values in HSE06-D3(BJ), rev-vdW-DF2, RPBE and ωB97M-V are such single points on r²SCAN+rVV10's structures, and not those methods' own minima or saddles. RPBE has no dispersion term, so can put a state that dispersion binds, as it does a large adsorbed molecule, far too high.", "search": "Paths were searched with the potential PET-MAD (PET-MAD-S 1.6, learned from r²SCAN without spin), with D3(BJ) added. From 4 choices of reacting atoms it relaxed 107 poses with the bonds half made, tried to climb from 16 of them to saddles, and drove the bonds from 10 other starts, and found 20 paths, repeats included. 6 of the lowest paths were then tried in DFT. The record gives one that runs downhill from the gas if there is one, and otherwise the lowest, preferring those without side reactions. Each saddle has a negative curvature in DFT, and was followed down on both sides. A lower path, or another reaction altogether, may exist. Any barrier between the gas and the path's start wasn't searched for in DFT. Beside those counts, a second search from 31 new starts, with another learned potential, offered DFT two further paths. The path that is given came from it.", "zero_point_terms": "They are harmonic, from the vibrations of 9 atoms at and around the reacting bonds, with all the others held.", "warnings": "The optimiser's points go through the program's interface for dynamics, which can warn of a trajectory's energy whenever the search jumps to an unrelated structure. A real change of electronic state at a given structure shows against its single point, and is then listed as a doubt."}, "known_errors": ["This sort of step hasn't been checked against measurements. Where 17 saddles from the same search were set against experiments, mostly for small molecules on silicon and metals, r²SCAN+rVV10's energy from the gas was off by 0.38 eV on average (70% of their mean size), and too low in 16.", "In a random 44 steps with a whole barrier, a harder search from another seed moved that by a mean 0.04 eV (3%), and lowered no highest saddle by over 0.05 eV, but in two it found only a barrier 0.3 or 0.5 eV (5 or 48%) higher. Of eight with a partial or stray path, it lowered one by 1.05 eV (75% of those barriers' mean). Of 11 with no barrier, it gave a saddle in one. ", "Energies are electronic ones, extrapolated to no smearing, with no zero-point, thermal or entropy terms and no spin–orbit coupling. They hold for this slab and coverage, and the slab's size wasn't varied for this case."], "doubts": ["Some of these results are doubtful; see the notes after them."], "reacting_bonds": {"mechanism_searched": "The molecule's F goes to Ti. Its H is drawn towards O, but may end elsewhere.", "site_and_mechanism": "over two bonded atoms", "bonds_to_form": ["Ti97–F115"], "bonds_to_break": ["F115–H116"], "pairs_that_the_search_drew_together": ["O108–H116"], "bonds_free_to_break_or_stay": ["Ti97–O108"]}, "outcome": "One saddle was found on the path.", "values": [{"quantity": "barrier, for a later part of the step", "definition": "The energy of the saddle less that of the adsorbed complex. The path itself starts 0.34 eV above the latter, and no barrier between those two was calculated.", "eV": {"r²SCAN+rVV10": 0.36, "HSE06-D3(BJ)": 0.29, "rev-vdW-DF2": 0.31, "RPBE": 0.16, "ωB97M-V": 0.39}, "agreement": "The slab's 4 methods with dispersion span 0.10 eV, or 28% of r²SCAN+rVV10's value.", "zero_point_term_to_add_eV": {"r²SCAN+rVV10": -0.06}}, {"quantity": "saddle's energy from the gas, for a later part of the step", "definition": "The energy of the saddle less that of the reactants apart. It's negative where the saddle lies below the gas's level.", "eV": {"r²SCAN+rVV10": -0.3, "HSE06-D3(BJ)": -0.06, "rev-vdW-DF2": -0.15, "RPBE": 0.36, "ωB97M-V": -0.15}, "agreement": "The slab's 4 methods with dispersion agree on the sign, and span 0.24 eV, or 80% of r²SCAN+rVV10's value. RPBE, without dispersion, has the opposite sign to r²SCAN+rVV10.", "zero_point_term_to_add_eV": {"r²SCAN+rVV10": -0.01}}, {"quantity": "reverse barrier, for a part of the step", "definition": "The energy of the saddle less that of the path's end.", "eV": {"r²SCAN+rVV10": 0.76, "HSE06-D3(BJ)": 0.74, "rev-vdW-DF2": 0.68, "RPBE": 0.67, "ωB97M-V": 0.85}, "agreement": "The slab's 4 methods with dispersion span 0.17 eV, or 22% of r²SCAN+rVV10's value.", "zero_point_term_to_add_eV": {"r²SCAN+rVV10": -0.08}}, {"quantity": "largest rise", "definition": "Each method's own largest rise from one state to a later one, between the reactants and the products, among the states that it calculated. In r²SCAN+rVV10 it's from the adsorbed complex to the saddle.", "eV": {"r²SCAN+rVV10": 0.36, "HSE06-D3(BJ)": 0.29, "rev-vdW-DF2": 0.31, "RPBE": 0.36, "ωB97M-V": 0.39}, "agreement": "The slab's 4 methods with dispersion span 0.10 eV, or 28% of r²SCAN+rVV10's value.", "zero_point_term_to_add_eV": {"r²SCAN+rVV10": -0.06}}, {"quantity": "adsorption energy", "definition": "The energy of the adsorbed complex less that of the reactants apart. It's negative where the gas binds, before it reacts. Only places near the reacting sites were searched.", "eV": {"r²SCAN+rVV10": -0.66, "HSE06-D3(BJ)": -0.35, "rev-vdW-DF2": -0.46, "RPBE": 0.2, "ωB97M-V": -0.54}, "agreement": "The slab's 4 methods with dispersion agree on the sign, and span 0.31 eV, or 47% of r²SCAN+rVV10's value. RPBE, without dispersion, has the opposite sign to r²SCAN+rVV10.", "zero_point_term_to_add_eV": {"r²SCAN+rVV10": 0.06}}, {"quantity": "reaction energy", "definition": "The energy of the path's end less that of the reactants apart. It's negative where the step releases energy. The product is the minimum in which this path ends, and may not be the lowest.", "eV": {"r²SCAN+rVV10": -1.06, "HSE06-D3(BJ)": -0.8, "rev-vdW-DF2": -0.82, "RPBE": -0.31, "ωB97M-V": -1.0}, "agreement": "The slab's 4 methods with dispersion agree on the sign, and span 0.26 eV, or 25% of r²SCAN+rVV10's value. RPBE, without dispersion, has the same sign as r²SCAN+rVV10.", "zero_point_term_to_add_eV": {"r²SCAN+rVV10": 0.07}}], "notes": ["A separate search over sites and conformers found no product of this equation alone that lies more than 0.05 eV below this path's."], "states": {"about": "All of these are r²SCAN+rVV10's, unless a key names another method. An atom's number is its place in the cell, and a bonded neighbour is any atom within about 1.3 times the sum of the covalent radii, which at a saddle can be a mere contact. Energies count from the surface before the step, with any arriving gas far away. An imaginary wavenumber is from DFT's curvature along a direction that the optimiser's model gave, so its size is a lower limit. Stiff vibrations are the harmonic ones above 1300 cm⁻¹, of the atoms around the reacting bonds alone. A slab's gap and edges are those of the whole thin slab at its k-points, surface states and underside included, so they aren't the material's own. Those points omit Γ, so they can overstate even the slab's gap, and serve only to compare states. Where a molecule has no bound empty level, its LUMO is a state of its box. The dipole is the whole cell's, and is positive where its positive end is on top.", "in_order": [{"state": "the surface before the step", "is": "a minimum", "lengths_Å": {"Ti97–O108": 1.79}, "bonded_neighbours_Å": {"Ti97": "F109 1.74, O108 1.79, O88 1.95, O89 1.95, O80 2.02", "O108": "Ti97 1.79, Ti95 1.82"}, "bader_charges_e": {"Ti97": 2.35, "O108": -1.08}, "gap_eV": {"r²SCAN+rVV10": 3.14, "HSE06-D3(BJ)": 4.29}, "band_edges_from_the_vacuum_eV": {"r²SCAN+rVV10": {"highest_filled": -8.92, "lowest_empty": -5.79}, "HSE06-D3(BJ)": {"highest_filled": -9.75, "lowest_empty": -5.46}}, "dipole_e_Å": -0.01, "angles_deg": {"Ti97–O108–Ti95": 137}}, {"state": "the arriving gas", "is": "a molecule of HF", "lengths_Å": {"F115–H116": 0.92}, "stiff_vibrations_per_cm": [4095], "bonded_neighbours_Å": {"F115": "H116 0.92", "H116": "F115 0.92"}, "bader_charges_e": {"F115": -0.72, "H116": 0.72}, "homo_lumo_gap_eV": {"r²SCAN+rVV10": 9.73, "HSE06-D3(BJ)": 10.74}}, {"state": "the adsorbed complex", "is": "a minimum off the path, the lowest that was found with the gas whole, which may lie at another site", "energy_eV": -0.66, "lengths_Å": {"F115–H116": 0.99, "F115–Ti97": 2.11, "H116–F114": 1.5}, "stiff_vibrations_per_cm": [2738], "bonded_neighbours_Å": {"Ti97": "O108 1.84, O80 1.91, O88 1.94, O89 1.94, F109 2.03, F115 2.11", "F114": "Ti102 1.86", "F115": "H116 0.99, Ti97 2.11", "H116": "F115 0.99"}, "bader_charges_e": {"Ti97": 2.39, "F114": -0.68, "F115": -0.75, "H116": 0.77, "sum over the atoms from the gas": 0.02}, "gap_eV": {"r²SCAN+rVV10": 2.96, "HSE06-D3(BJ)": 4.1}, "dipole_e_Å": 0.19, "other_bonds_since_the_reactants": "Ti102–F109 formed"}, {"state": "the path's start", "is": "a minimum", "energy_eV": -0.32, "lengths_Å": {"Ti97–F115": 2.19, "F115–H116": 0.96, "O108–H116": 1.66, "Ti97–O108": 1.95}, "other_bonds_since_the_reactants": "Ti102–F109 formed"}, {"state": "the saddle", "is": "a saddle", "energy_eV": -0.3, "lengths_Å": {"Ti97–F115": 2.09, "F115–H116": 1.06, "O108–H116": 1.34, "Ti97–O108": 2.03}, "angles_deg": {"H116–F115–Ti97": 77, "O108–Ti97–F115": 67}, "imaginary_wavenumber_per_cm": 335, "stiff_vibrations_per_cm": [1980], "bonded_neighbours_Å": {"Ti97": "F109 1.84, F115 2.09, O80 1.89, O88 1.92, O89 1.93, O108 2.03", "O108": "Ti95 1.84, Ti97 2.03", "F115": "H116 1.06, Ti97 2.09", "H116": "F115 1.06"}, "bader_charges_e": {"Ti97": 2.41, "O108": -1.2, "F115": -0.72, "H116": 0.7, "sum over the atoms from the gas": -0.02}, "gap_eV": {"r²SCAN+rVV10": 3.04, "HSE06-D3(BJ)": 4.19}, "dipole_e_Å": 0.03, "other_bonds_since_the_reactants": "Ti102–F109 formed"}, {"state": "the path's end", "is": "a minimum", "energy_eV": -1.06, "lengths_Å": {"Ti97–F115": 1.77, "F115–H116": 2.17, "O108–H116": 0.97, "Ti97–O108": 2.16}, "stiff_vibrations_per_cm": [3772], "bonded_neighbours_Å": {"Ti97": "F115 1.77, F109 1.88, O88 1.92, O89 1.92, O80 2.07, O108 2.16", "O108": "H116 0.97, Ti95 1.95, Ti97 2.16", "F115": "Ti97 1.77", "H116": "O108 0.97"}, "bader_charges_e": {"Ti97": 2.43, "O108": -1.23, "F115": -0.61, "H116": 0.62, "sum over the atoms from the gas": 0.01}, "gap_eV": {"r²SCAN+rVV10": 3.09, "HSE06-D3(BJ)": 4.24}, "dipole_e_Å": 0.14, "other_bonds_since_the_reactants": "Ti102–F109 formed"}]}, "structures": {"about": "Positions in Å of the reacting groups and the atoms that hold them, with the vacuum along +z. The minima and saddles are r²SCAN+rVV10's. The slab is periodic in its plane, so two bonded atoms may be printed a cell apart.", "the path's start": "O80 11.32 9.49 12.66; O88 9.41 9.55 14.24; O89 13.23 9.55 14.24; Ti95 11.32 13.06 14.48; Ti97 11.32 9.53 14.54; O108 11.32 11.37 15.18; F109 11.32 7.70 14.77; F115 11.33 9.55 16.73; H116 11.32 10.50 16.60", "the saddle": "O80 11.32 9.48 12.66; O88 9.43 9.54 14.24; O89 13.22 9.54 14.24; Ti95 11.32 13.08 14.49; Ti97 11.32 9.48 14.55; O108 11.33 11.40 15.21; F109 11.33 7.65 14.74; F115 11.34 9.63 16.63; H116 11.34 10.65 16.32", "the path's end": "O80 11.32 9.46 12.64; O88 9.46 9.55 14.26; O89 13.18 9.55 14.26; Ti95 11.32 13.21 14.46; Ti97 11.32 9.38 14.71; O108 11.32 11.45 15.31; F109 11.32 7.51 14.50; F115 11.32 9.19 16.47; H116 11.32 11.35 16.27"}, "notes_on_the_results": {"doubts": ["The spacing of the opened rows is this cell's, and the slab leaves out the real clean face's reconstruction.", "By the path's start F109 has already moved by over 1 Å, with Ti102–F109 formed. No saddle was located for that, and one may lie higher."]}, "run_times": ["search for the step's paths with the learned potential PET-MAD and D3(BJ) (116 atoms): 5,763 s on 16 vCPUs (AMD EPYC).", "starts for a second search with the learned potential PET-MAD and D3(BJ) (116 atoms): 309 s on 8 vCPUs (Intel Xeon).", "searches for saddles and their ends with a learned potential, and not DFT (116 atoms): 66 s on one shared H100.", "single points on a second search's paths with the learned potential PET-MAD and D3(BJ) (116 atoms): 122 s on 4 vCPUs (AMD EPYC).", "r²SCAN+rVV10 relaxation, with the learned potential PET-MAD choosing the steps, 6 runs (114 to 116 atoms): 129 to 283 s each on 16 vCPUs (Intel Xeon, Intel Xeon 6975P-C).", "r²SCAN+rVV10 single point, with a search for lower electronic states, 9 runs (114 to 116 atoms): 200 to 738 s each on 16 vCPUs (AMD EPYC, Intel Xeon).", "r²SCAN+rVV10 relaxation of a molecule in the DFT code, with the learned potential PET-MAD choosing the steps (2 atoms): 11 s on 8 vCPUs (AMD EPYC).", "r²SCAN+rVV10 single point of a molecule in the DFT code, with a search for lower electronic states (2 atoms): 17 s on 8 vCPUs (AMD EPYC).", "r²SCAN+rVV10 search for saddles and their ends in the DFT code, with the learned potential PET-MAD choosing the steps (116 atoms): 2,736 s on 16 vCPUs (Intel Xeon 6975P-C).", "search for the lowest product with the learned potential PET-MAD and D3(BJ) (116 atoms): 382 s on 16 vCPUs (Intel Xeon).", "rev-vdW-DF2 single point of a molecule in the DFT code, with a search for lower electronic states (2 atoms): 9 s on 8 vCPUs (AMD EPYC).", "RPBE single point of a molecule in the DFT code, with a search for lower electronic states (2 atoms): 6 s on 8 vCPUs (AMD EPYC).", "HSE06-D3(BJ) single point of a molecule in the DFT code, with a search for lower electronic states (2 atoms): 12 s on 8 vCPUs (AMD EPYC).", "ωB97M-V single point of a molecule in the DFT code, with a search for lower electronic states (2 atoms): 30 s on 8 vCPUs (AMD EPYC).", "rev-vdW-DF2 single point, with a search for lower electronic states (114 atoms): 136 s on 16 vCPUs (AMD EPYC).", "RPBE single point, with a search for lower electronic states (114 atoms): 120 s on 16 vCPUs (AMD EPYC).", "HSE06-D3(BJ) single point, with a search for lower electronic states (114 atoms): 1,104 s on 16 vCPUs (AMD EPYC).", "a run of the DFT code that needed more memory, 2 runs (114 to 116 atoms): 1,428 to 2,326 s each on 16 vCPUs (Intel Xeon, Intel Xeon 6975P-C).", "ωB97M-V single point, with a search for lower electronic states (114 atoms): 3,265 s on 32 vCPUs (Intel Xeon).", "rev-vdW-DF2 single points on 3 structures in the DFT code, with a search for lower electronic states (116 atoms): 1,080 s on 16 vCPUs (Intel Xeon).", "RPBE single points on 3 structures in the DFT code, with a search for lower electronic states (116 atoms): 574 s on 16 vCPUs (Intel Xeon).", "HSE06-D3(BJ) single points on 3 structures in the DFT code, with a search for lower electronic states (116 atoms): 4,451 s on 16 vCPUs (AMD EPYC).", "ωB97M-V single points on 3 structures in the DFT code, with a search for lower electronic states (116 atoms): 10,403 s on 32 vCPUs (AMD EPYC 9755).", "r²SCAN+rVV10 force constants by finite differences in the DFT code, 4 runs (114 to 116 atoms): 975 to 1,830 s each on 16 vCPUs (AMD EPYC, Intel Xeon).", "r²SCAN+rVV10 force constants by finite differences in the DFT code (2 atoms): 25 s on 8 vCPUs (AMD EPYC)."]}